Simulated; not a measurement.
{"formula": "NaMgF3", "space_group": "Pnma", "property": "relaxed structure and ground state", "method": {"name": "vdW-DF3-opt2", "program": "VASP 6.6.1", "in_general": "The crystal is relaxed with density functional theory in VASP, a plane-wave PAW code, using vdW-DF3-opt2, a nonlocal van der Waals functional, with spin. DFT starts from a learned potential's guess (PET-MAD or PET-OMat) where that lies near the starting structure, and from the starting structure too where the guess goes far. A few collinear magnetic orders are tried wherever a moment survives, and the relaxation keeps the starting symmetry unless such an order lowers it. All this is at 0 K, for perfectly ordered crystals, without zero-point energy, spin–orbit coupling or a Hubbard U. VASP gives the energies, forces and stresses, and our own optimiser moves the atoms and the cell, with the stress corrected for the finite cutoff."}, "values": {"volume_Å3_per_atom": 11.32, "density_g_per_cm3": 3.06, "formation_energy_eV_per_atom": -3.395, "band_gap_eV": 6.92, "least_direct_gap_eV": 6.92, "magnetic_order": "none"}, "structure": {"cell": {"a": 5.517, "b": 7.671, "c": 5.352}, "sites": [["Na", "4c", 0.0514, 0.25, 0.4863], ["Mg", "4a", 0, 0, 0], ["F", "4c", 0.4681, 0.25, 0.5964], ["F", "8d", 0.204, 0.5505, 0.7009]], "relaxed_in": "vdW-DF3-opt2", "starting_structure": "a measured one from the Crystallography Open Database", "before_relaxation": {"space_group": "Pnma", "cell": {"a": 5.489, "b": 7.669, "c": 5.362}, "sites": [["Na", "4c", 0.044, 0.25, 0.4906], ["Mg", "4a", 0, 0, 0], ["F", "4c", 0.4727, 0.25, 0.5863], ["F", "8d", 0.2041, 0.547, 0.703]]}}, "measured": ["Measured at 300 K: a = 5.489 Å, b = 7.669 Å and c = 5.362 Å (Mitchell et al., Physics and Chemistry of Minerals, 2007; COD 9010943). The relaxed volume is 0.3% larger. In the measured cell, the relaxed fractional coordinates put every atom within 0.06 Å of its measured place."], "notes_on_the_results": {"notes": ["Relaxed NaMgF₃: space group Pnma, 20 atoms in the primitive cell, 11.32 Å³ per atom, 3.06 g/cm³", "Neighbours: Na has 8 F at 2.28 to 2.71 Å [1 more F at 3.15 Å]. Mg has 6 F at 1.99 Å [MgF₆ octahedron]. F1 has 2 Mg at 1.99 Å (148° apart) and 2 Na at 2.28 and 2.37 Å. F2 has 2 Mg at 1.99 Å (149° apart) and 3 Na (1 at 2.31, 1 at 2.55 and 1 at 2.71 Å). The shortest Na–Mg distance is 3.13 Å, Na–Na 3.74 Å and Mg–Mg 3.84 Å.", "Formation energy: −3.395 eV per atom, from bcc Na (space group Im-3m), hcp Mg (space group P6_3/mmc) and F₂ molecules.", "Magnetism: no moments survive from a start with parallel spins.", "Band gap (vdW-DF3-opt2): 6.92 eV, direct, at Γ. The valence bands are as high at a point near k = (0, 0.33, 0), to within 0.01 eV. Here k is in the reciprocal axes of the conventional cell."]}, "run_times": {"this_calculation": ["The learned potential PET-MAD, first guess at the structure, which DFT may not use (20 atoms): 10 s on 4 vCPUs (AMD EPYC).", "VASP, vdW-DF3-opt2 single point, 2 runs (20 atoms): 69 s (96 k-points) and 85 s (24 k-points, spin-polarised, light settings) on 32 vCPUs (AMD EPYC).", "The learned potential PET-OMat, finite-difference Hessian to precondition DFT's relaxation (20 atoms): 13 s on 4 vCPUs (AMD EPYC).", "VASP, vdW-DF3-opt2 relaxation (20 atoms, 24 k-points, 3 steps): 1.7 min on 32 vCPUs (Intel Xeon).", "VASP, vdW-DF3-opt2 single point with band energies (20 atoms, 36 k-points, bands at 91 k-points): 1.8 min on 32 vCPUs (AMD EPYC).", "Together these used 3.3 vCPU-hours."]}}